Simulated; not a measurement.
{"formula": "Cr2VMoO6", "space_group": "R3", "property": "refractive index and optical absorption", "method": {"name": "r²SCAN+U by independent particles, moved to HSE06's gap, without excitons, local fields, phonons or spin–orbit coupling", "program": "our DFT code", "known_error": "We have no test on magnets, and in our tests on 54 other crystals with direct gaps over 1.2 eV, it missed the refractive index measured below the gap by 3% on average."}, "notes": ["In a magnet one shift for all transitions is crude, and those within an ion's own shell, which colour many such crystals, are missing.", "The onsets share the error of HSE06's gap. In our tests on 44 magnetic insulators of 3d metals, HSE06 missed the measured gap, mostly an edge of absorption, by 0.7 eV on average, and was usually too wide.", "Coordinates of k are in the reciprocal axes of the conventional cell.", "The remaining notes are on the crystal's structure and ground state.", "In r²SCAN+U, our DFT code puts Mo₂O₃, of which our lists have no measured sample, 0.2 eV per Mo below a mixture of Mo and MoO₂, with the metal at its fitted energy. VASP, whose U acts on other orbitals, puts it 0.1 eV above. So the energy of a reaction in which trivalent Mo changes its valence is unsure by a few tenths of an eV per Mo, which can bear on the energy above the hull.", "The gap in r²SCAN+U may be too narrow, but a U on Mo or W can also open a gap in a crystal that is really a metal.", "r²SCAN+U can choose the wrong magnetic order, or give one to a crystal that really has none."], "caution": "Some of these results are doubtful; see the notes after them.", "structure": {"cell": {"a": 5.077, "c": 13.95}, "sites": [["Cr", "3a", 0, 0, 0], ["Cr", "3a", 0, 0, 0.4994], ["V", "3a", 0, 0, 0.697], ["Mo", "3a", 0, 0, 0.1957], ["O", "9b", 0.0118, 0.3196, 0.0939], ["O", "9b", 0.0214, 0.7128, 0.598]], "relaxed_in": "r²SCAN+U (U = 1 eV on Cr, 1 eV on V and 2.7 eV on Mo)", "starting_structure": "a calculated one from the Alexandria database"}, "values": {"refractive_index_at_long_wavelengths": 2.35, "electronic_permittivity": 5.53, "refractive_index_at_589_nm": 2.49, "refractive_index_at_589_nm_by_polarisation": {"across c": 2.48, "along c": 2.49}, "birefringence_at_long_wavelengths": 0.014, "birefringence_at_589_nm": 0.008, "abbe_number": null, "onset_of_direct_absorption_at_1_per_μm_eV": 2.37, "onset_above_band_gap_eV": 0.09, "onset_of_direct_absorption_at_10_per_μm_eV": 3.47, "direct_absorption_at_589_nm_per_μm": 0, "efficiency_of_an_ideal_solar_cell_0.5_μm_thick_by_direct_absorption_percent": 12.5}, "ground_state": {"method": "r²SCAN+U", "program": "our DFT code", "energy_above_hull_meV_per_atom": 22, "magnetic_order": "ferrimagnetic"}, "notes_on_the_results": {"notes": ["Every transition is moved up by 0.96 eV, which makes the least direct gap 2.36 eV, as in HSE06. The band gap in HSE06 is 2.29 eV, and without phonons nothing is absorbed between the two.", "The transition across r²SCAN+U's least direct gap, at a point near k = (0.22, 0.18, 0.14), is forbidden or nearly so: its Kane energy 2|p|²/m is under 0.01 eV. No transition at that point up to 3.0 eV higher has a mean Kane energy of 1 eV.", "The polarisations' onsets lie close together: their spread, from where one reaches 1 per μm to where all do, is 0.01 eV.", "Up to 9 eV, the mean ε₂, smoothed by 0.1 eV, has peaks of 0.59 at 2.5 eV, 5.4 at 4.8 eV and 6.2 at 7.2 eV.", "The mean index rises by 0.0728 from 656 to 486 nm, for an Abbe number of 20.4, which doesn't count, since the crystal absorbs at or near those wavelengths.", "Sunlight (AM1.5G) offers 9.2 mA/cm² above the band gap of 2.29 eV, of which a film 500 nm thick on a mirror, with no reflection at its front, absorbs 6.8 by direct transitions. With only the radiative loss of a perfect absorber with that gap, a film's efficiency would be 12.5%.", "HSE06 can hold up moments and open a false gap in a compound of a 4d or 5d metal that is really a metal, as many ruthenates and molybdates are."]}, "run_times": {"this_property": ["Our DFT code, HSE06 single point with band energies (10 atoms, 4×4×4 k-mesh, bands at 3 k-points, spin-polarised): 30 s on 16 vCPUs (AMD EPYC).", "Our DFT code, r²SCAN+U single point with independent-particle optics (10 atoms, 8×8×8 k-mesh, 92 bands, k·p interpolation between the k-points, spin-polarised): 47 s on 16 vCPUs (AMD EPYC).", "Our DFT code, r²SCAN+U single point with independent-particle optics (10 atoms, 8×8×8 k-mesh, 1 k-point for the optics, 33 empty bands, spin-polarised): 37 s on 16 vCPUs (AMD EPYC).", "Together these used 30 vCPU-minutes."]}}